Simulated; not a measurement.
{"formula": "TiTaB4", "space_group": "I-4m2", "property": "electric field gradients and quadrupole couplings", "method": {"name": "r²SCAN", "program": "dft", "known_error": "In our tests on 74 crystals, 83 quadrupole couplings of various elements lay typically 10% from the measured ones, and within 25% four times in five, though small ones can be far off."}, "notes": ["The gradients are for atoms at rest. Vzz is the tensor's principal value of largest size. A coupling is the size of eQVzz/h, for the isotope's tabulated quadrupole moment Q (Stone, IAEA, INDC(NDS)-0833, 2021). A site's number counts its element's sites in the structure's order.", "Spin–orbit coupling is left out, which can move the gradients at and beside Ta. In our tests it moved some heavy elements' by next to nothing, and Bi's in Bi₂Se₃ by over half."], "caution": "Some of these results are doubtful; see the notes after them.", "values": {"sites": {"Ti": {"Vzz_1e21_V_per_m2": -0.64, "asymmetry": 0.0, "isotope": "49Ti", "quadrupole_coupling_size_MHz": 3.85, "highest_NQR_line_MHz": 0.825}, "Ta": {"Vzz_1e21_V_per_m2": -6.68, "asymmetry": 0.0, "isotope": "181Ta", "quadrupole_coupling_size_MHz": 512, "highest_NQR_line_MHz": 110}, "B1": {"Vzz_1e21_V_per_m2": 0.22, "asymmetry": 0.84, "Vzz_axis": "at right angles to c", "isotope": "11B", "quadrupole_coupling_size_MHz": 0.214, "highest_NQR_line_MHz": 0.119}, "B2": {"Vzz_1e21_V_per_m2": -0.16, "asymmetry": 0.95, "Vzz_axis": "at right angles to c", "isotope": "11B", "quadrupole_coupling_size_MHz": 0.152, "highest_NQR_line_MHz": 0.087}}}, "structure": {"cell": {"a": 3.148, "c": 10.633}, "sites": [["Ti", "2a", 0, 0, 0], ["Ta", "2c", 0, 0.5, 0.25], ["B", "4e", 0, 0, 0.4184], ["B", "4f", 0, 0.5, 0.6652]], "relaxed_in": "r²SCAN", "starting_structure": "a calculated one from the Alexandria database"}, "ground_state": {"method": "r²SCAN", "program": "dft", "energy_above_hull_meV_per_atom": 23, "magnetic_order": "none"}, "notes_on_the_results": {"notes": ["By Löwdin's projections, B1's p orbital along the axis of Vzz holds 0.85 electrons, and the two across it 0.90 each on average; B2's p orbital along the axis of Vzz holds 0.93 electrons, and the two across it 0.85 each on average. These counts move charge from anions to cations, so they compare only between sites with like neighbours, and to about 0.03 electron. In our tests an imbalance of under 0.2 electron followed the gradient poorly.", "At Ti and Ta, a coarser mesh of k-points may change the gradient by up to a quarter, or by 0.04 × 10²¹ V/m² where it is small.", "Where the asymmetry is near 1, Vzz's sign and axis say little.", "The remaining notes are on the crystal's structure and ground state.", "Another structure of this formula, one from Alexandria in space group Immm, lies 19 meV per atom below the crystal."]}, "run_times": {"this_property": ["r²SCAN single point with electric field gradients (6 atoms, 7,776 k-points): 6 s on 16 vCPUs (AMD EPYC).", "r²SCAN single point with electric field gradients (6 atoms, 3,456 k-points): 24 s on 4 vCPUs (Intel Xeon).", "r²SCAN single point (6 atoms, 1,728 k-points): 16 s on 4 vCPUs (Intel Xeon).", "Together these used 4.3 vCPU-minutes."]}}